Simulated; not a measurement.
{"formula": "BaWO4", "space_group": "I4_1/a", "property": "the optical frequencies, with the atoms that move in each", "method": {"name": "lattice dynamics at Γ, starting from the crystal as relaxed in PBE", "program": "our DFT code", "run_in": "PBE", "as_run": ["Our DFT code calculated the vibrations at Γ by perturbation theory in PBE, for the relaxed crystal."], "in_general": "The harmonic frequencies at the zone centre of the primitive cell are calculated in the ground state's own method and magnetic order, for a metal or an insulator. They leave out the longitudinal shift, anharmonicity and the rest of the zone, so they can't show that a crystal is stable. Against 15 or more crystals' measurements, r²SCAN's and HSE06's highest frequency was typically 2 or 3% off, more if soft. Our DFT code gives the force constants, or VASP the forces on displaced atoms, from which our own scripts take them. The scripts impose the crystal's symmetry and the acoustic sum rule, and find the modes."}, "notes": ["Our DFT code calculated the vibrations at Γ by perturbation theory in PBE, for the relaxed crystal."], "structure": {"origin_choice": 2, "cell": {"a": 5.689, "c": 12.867}, "sites": [["Ba", "4a", 0, 0.25, 0.125], ["W", "4b", 0, 0.25, 0.625], ["O", "16f", 0.1213, 0.0175, 0.7028]], "relaxed_in": "PBE", "starting_structure": "a calculated one from the Materials Project"}, "values": {"lowest_optical_vibration_at_Γ_in_cm⁻¹": 63, "highest_vibration_at_Γ_without_the_longitudinal_shift_in_cm⁻¹": 904}, "notes_on_the_results": {"notes": ["Optical vibrations at Γ in cm⁻¹, each with the element that has the largest share of its kinetic energy: 63 (74% W), 74 (×2, 44% W), 91 (×2, 60% Ba), 97 (×2, 53% Ba), 101 (64% Ba), 117 (89% Ba), 122 (×2, 80% O), 146 (100% O), 177 (×2, 91% O), 202 (100% O), 261 (89% O), 289 (×2, 87% O), 311 (98% O), 316 (100% O), 335 (96% O), 337 (×2, 92% O), 361 (99% O), 366 (100% O), 774 (×2, 88% O), 781 (89% O), 784 (×2, 87% O), 808 (87% O), 903 (100% O), 904 (100% O). In a polar crystal these are the transverse frequencies.", "Each element's frequency in cm⁻¹, if one of its atoms moved in every primitive cell, all in step, with the other atoms held, as a root mean square over sites and directions: Ba 91, W 297 and O 500. The root mean square of all the frequencies at Γ, with the three acoustic ones as zero, is 428 cm⁻¹."]}, "run_times": {"this_calculation": ["Our DFT code, PBE DFPT Γ-point phonons with their ground state (12 atoms, 4×4×4 k-mesh): 30 s on 16 vCPUs (Intel Xeon)."]}}